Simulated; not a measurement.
{"property": "XPS core-level shifts at a defect", "host": "4H-SiC", "formula": "SiC", "space_group": "P6_3mc", "defect": "B on a site of C next to Cl on a site of C", "symbol": "B_C–Cl_C(0)", "charge": 0, "series": ["Core-level shifts of Cl in 4H-SiC", "Core-level shifts of B in 4H-SiC", "Core-level shifts of the host's atoms around a guest on a site of C next to Cl on a site of C in 4H-SiC"], "method": "Every value is calculated by DFT, and not measured, in the plane-wave PAW program VASP 6.6.1. The cell has 160 sites, on a lattice from r²SCAN in our DFT code, with one mean-value k-point, a cutoff of 410 eV and the PAW files B_GW, C, Cl_GW and Si_GW. The start is the lowest state of this charge in an earlier search of many sites, shapes and spins, in r²SCAN and HSE06. Its relaxation is in the meta-GGA r²SCAN, as a closed shell. That state's bonds, charges and core levels are used to choose at most three atoms, within 5.5 Å of the defect. On that structure, r²SCAN, the screened hybrid HSE06 and the GGA PBEsol give each one's binding energy as the difference of two total energies (ΔSCF), without and with a whole core hole. Its electron leaves the cell, the valence electrons relax, and the atoms and the other core electrons are held. The hole has no spin, and there is no spin–orbit coupling. Such an energy holds a constant of the PAW file, so only its shift is given, from a reference in the same supercell. Our own code aligns each cell with the perfect one by its far atoms' core levels, and takes out the potential of a charged defect's images, as Kumagai and Oba's point charges (Phys. Rev. B 89, 195205) in the crystal's calculated static permittivity. Bader charges are from critic2, with the smooth valence density summed in the whole density's basins, so they can differ from all-electron ones. The warm-ups start from neutral atoms' density, which in a charged cell draws a harmless warning from VASP's mixer (BRMIX).", "definitions": "A positive shift is to a higher binding energy. It's that between two peaks of one sample, with one Fermi level, in the limit of few defects. A defect that moves the Fermi level also moves all the peaks together, which isn't counted. A charged defect's own potential is counted, with no screening by free carriers or by a nearby defect of the other sign. The initial-state part is from the Kohn–Sham core level in the ground state, and the screening part is the rest, which is negative where the electrons screen the hole better than at the reference. The final state is the one that an SCF with a closed shell reached, and there are no satellites, widths or intensities. Few atoms lie beside a dilute defect, so a shift doesn't show that its peak could be seen. A small v is a vacancy.", "lab_check": "This method missed its lab check, whose mark was a mean miss of 25%. On 36 shifts of a host's atom with one or two known bonds changed, r²SCAN's mean miss was 0.63 eV, or 56% of the measured shifts' mean size (59% in HSE06 and 52% in PBEsol). Of the 34 that were measured at 0.3 eV or more, it gave 33 the right sign and 1 almost no shift, but it gave the smaller shift of Si–H in silicon the wrong sign. All are lines of O, C, Si, Ge or As, so no metal's line was checked, and none was measured at a lone defect in a bulk crystal. They are of the same bond at a surface, at an interface or in a film, where its strain, screening and charge differ. Our shift was too large in 13 of the 14 where our defect was charged (mostly O–H), and too small in 15 of the 22 where it was neutral. On 6 shifts between two forms of a guest, mostly in heavily doped or implanted samples, r²SCAN's mean miss was 2.55 eV (89%), with every sign right. Most of that miss is from two shifts in SiO₂ between forms of opposite charge, which it made about 2.5 times too large.", "known_error": "In our tests in r²SCAN, a cell about twice as large moved 35 shifts at 16 charged defects by a mean 0.02 eV (1.5% of their mean size) and at most 0.08, and 12 shifts at 6 neutral ones by a mean 0.04 eV (6%) and at most 0.15, at a deep defect in silicon. A cutoff of 600 eV with harder PAW files for the light elements moved 20 shifts by a mean 0.01 eV (0.7%). Like atoms' core levels in the perfect cells differ by up to 0.04 eV, and mostly by under 0.01, so a shift of under 0.1 eV means little. Searching 61 defects again, with three times the random moves, found a lower state at 7 of their 183 stable charges (4%).", "notes": ["In our test on one pair of gas molecules, the frozen core of this PAW file for B made the B 1s shift 7% larger than all-electron ΔSCF's in PySCF.", "In our tests on a few gas molecules, the frozen core of this PAW file for Si made Si 2p shifts about 10% larger than all-electron ΔSCF's in PySCF with bonds to F or Cl, and about 20% with bonds to O."], "lines": [{"line": "Cl 2p", "atom": "Cl1", "which": "the defect's own Cl", "neighbours_in_r²SCAN": "4 Si at 2.22 to 2.60 Å", "Bader_charge_in_r²SCAN_e": -0.91, "against": "the line of Cl_C(+3) in the same crystal", "shift_eV": {"r²SCAN": -1.65, "HSE06": -1.66, "PBEsol": -1.62}, "agreement_between_methods": "The three methods agree on the sign. They span 0.04 eV, or 2% of their mean size.", "parts_in_r²SCAN_eV": {"initial_state": -1.66, "screening": 0.01}, "alignment_and_images_included_in_r²SCAN_eV": -0.95, "reference_sites_in_r²SCAN": [{"neighbours": "4 Si at 2.28 to 2.38 Å", "Bader_charge_e": -0.92}]}, {"line": "B 1s", "atom": "B2", "which": "the defect's own B", "neighbours_in_r²SCAN": "4 Si at 1.85 to 1.93 Å", "Bader_charge_in_r²SCAN_e": -2.62, "against": "the line of B_Si(-1) in the same crystal", "shift_eV": {"r²SCAN": -3.13, "HSE06": -3.17, "PBEsol": -2.88}, "agreement_between_methods": "The three methods agree on the sign. They span 0.29 eV, or 9% of their mean size.", "parts_in_r²SCAN_eV": {"initial_state": -2.92, "screening": -0.21}, "alignment_and_images_included_in_r²SCAN_eV": 0.52, "reference_sites_in_r²SCAN": [{"neighbours": "4 C at 1.77 to 1.78 Å", "Bader_charge_e": 1.7}]}, {"line": "Si 2p", "atom": "Si3", "which": "the Si whose bonds the defect changes most, or one of several such, which is on or near a site of its own, 1.9 Å from the nearest part of the defect", "neighbours_in_r²SCAN": "2 C at 1.83 to 1.84 Å, 1 B at 1.85 Å and 1 Cl at 2.30 Å", "Bader_charge_in_r²SCAN_e": 2.48, "against": "the line of Si on the same kind of site in the perfect crystal", "note": "With the hole the lowest empty level lies only 0.06 eV in r²SCAN and 0.06 eV in PBEsol above the highest filled one, at this k-point, and the far atoms feel only part of the charge that they do of a hole in the perfect crystal (54% in r²SCAN and 52% in PBEsol). So some charge may have fallen towards that hole, or another final state may lie close by, and this shift is less sure.", "shift_eV": {"r²SCAN": 0.01, "HSE06": 0.13, "PBEsol": -0.01}, "shift_from_the_mean_line_of_all_its_sites_eV": {"r²SCAN": 0.03, "HSE06": 0.15, "PBEsol": 0.01}, "agreement_between_methods": "The three methods don't settle the sign, as at least one is within 0.1 eV of zero. They span 0.14 eV.", "parts_in_r²SCAN_eV": {"initial_state": 0.2, "screening": -0.19}, "alignment_and_images_included_in_r²SCAN_eV": 0.11, "reference_sites_in_r²SCAN": [{"share": 0.5, "neighbours": "4 C at 1.88 to 1.89 Å", "Bader_charge_e": 2.74, "shift_from_the_mean_eV": -0.02}, {"is_this_atom's": true, "share": 0.5, "neighbours": "4 C at 1.89 to 1.90 Å", "Bader_charge_e": 2.73, "shift_from_the_mean_eV": 0.02}]}], "structure_in_r²SCAN": {"shape": "One Cl lies on a 4-fold site of C, with 4 Si at 2.22 to 2.60 Å. One B lies on a 4-fold site of C, with 4 Si at 1.85 to 1.93 Å. Those two atoms are 3.16 Å apart. Of the host's other atoms, these have drawn together: Si–Si from 3.08 to 2.47 Å, Si–Si from 3.08 to 2.50 Å and Si–Si from 3.08 to 2.48 Å. The site of C that holds Cl is of kind 1 of 2, which has 4 Si at 1.88 to 1.90 Å in the perfect crystal. The site of C that holds B is of kind 2 of 2, which has 4 Si at 1.89 Å in the perfect crystal.", "largest_force_eV_per_Å": 0.02, "triplet_above_the_closed_shell_at_this_structure_and_k_point_eV": 0.78, "nearest_and_most_shifted_atoms": {"columns": "atom, x, y and z (Å from the defect's middle), Bader charge (e), and initial-state shift (eV; B 1s, C 1s, Cl 2p and Si 2p) from its own site in the perfect crystal, or for one of the defect's own atoms from its reference", "rows": ["Cl1 0.796 0.460 1.287 -0.91 -1.66", "B2 -0.796 -0.460 -1.287 -2.62 -2.92", "Si3 0.789 0.456 -1.011 +2.48 +0.20", "Si4 -2.346 0.462 -0.657 +2.58 -0.50", "Si5 -0.773 -2.265 -0.658 +2.57 -0.48", "Si6 -0.778 -0.445 -3.221 +2.58 -0.46", "Si7 2.604 -0.619 1.990 +2.70 +1.00", "Si8 -1.057 -0.617 1.965 +2.70 +0.99", "Si9 0.770 2.917 2.126 +1.95 -0.59", "C10 0.775 2.190 3.823 -2.81 +0.03", "C11 2.330 -0.457 3.785 -2.75 +0.42", "C12 -2.327 -1.331 -3.815 -2.73 -0.14", "C13 3.879 0.444 1.240 -2.73 +0.47", "C14 -2.324 -3.139 -1.280 -2.74 -0.10", "C15 -0.786 -0.461 3.769 -2.74 +0.46", "C16 -3.883 -0.443 -1.274 -2.74 -0.11", "C17 2.319 -2.251 1.238 -2.74 +0.47"]}, "references": {"B_Si(-1)": "One B lies on a 4-fold site of Si, with 4 C at 1.77 to 1.78 Å. The site of Si that holds B is of kind 2 of 2, which has 4 C at 1.89 to 1.90 Å in the perfect crystal.", "Cl_C(+3)": "One Cl lies on a 4-fold site of C, with 4 Si at 2.28 to 2.38 Å. The site of C that holds Cl is of kind 2 of 2, which has 4 Si at 1.89 Å in the perfect crystal."}, "primitive_cell_Å": ["3.0779 0.0000 0.0000", "-1.5390 2.6655 0.0000", "0.0000 0.0000 10.0772"], "supercell_matrix": [[0, 4, 0], [2, -1, -1], [-5, -2, 0]], "nearest_image_Å": 12.3}, "run_times": ["r²SCAN relaxation in VASP, with core levels and a triplet's single point, 3 runs (160 atoms): 277 to 420 s each on 16 vCPUs (AMD EPYC, Intel Xeon).", "r²SCAN relaxation of the perfect cell in VASP, with core levels and Bader charges (160 atoms): 369 s on 16 vCPUs (AMD EPYC).", "r²SCAN single point in VASP, and its Bader charges in critic2, 4 runs (160 atoms): 193 to 294 s each on 16 vCPUs (AMD EPYC).", "r²SCAN single points without a core hole and with each, in VASP, from a semilocal warm-up, 5 runs (160 atoms): 379 to 752 s each on 16 vCPUs (AMD EPYC, Intel Xeon).", "HSE06 single point without a core hole, in VASP, from a semilocal warm-up, 4 runs (160 atoms): 400 to 722 s each on 16 vCPUs (AMD EPYC).", "HSE06 single point with a core hole, in VASP, from a semilocal warm-up, 9 runs (160 atoms): 397 to 4,712 s each on 16 vCPUs (AMD EPYC, Intel Xeon).", "PBEsol single points without a core hole and with each, in VASP, from a semilocal warm-up, 5 runs (160 atoms): 153 to 289 s each on 16 vCPUs (AMD EPYC).", "PBEsol single point without a core hole, in VASP, from a semilocal warm-up (160 atoms): 72 s on 16 vCPUs (AMD EPYC)."]}